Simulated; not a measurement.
{"formula": "BaAg2Zn", "space_group": "R-3m", "property": "relaxed structure and formation energy", "method": {"name": "r²SCAN", "program": "dft", "known_error": "On alloys and other crystals with few anions or none in our tests, it missed measured formation enthalpies by 0.05 eV per atom and volumes by 1.5% on average. Its competing phases and elements may have used any of our builds. Put on one zero, their energies agreed within 0.13 meV per atom in nine of ten, but about one magnetic run in fifty ended in another state."}, "notes": ["A learned potential took the relaxation's first steps, and DFT finished it. No distortion of lower symmetry was looked for, except any that an order of spins or orbitals brings, so the crystal may be unstable against one.", "The hull is built from a list of measured and predicted phases of these elements, in the same method. Most of those were relaxed by a learned potential and then loosely by DFT, which in a few left the potential's cell as it was.", "In our tests the cohesive energies of 22 transition metals missed by 0.4 eV per atom on average, and a compound carries its elements' errors in proportion.", "The states at the Fermi level are averaged over about 0.1 eV.", "The formation energy is relative to bcc Ba, fcc Ag and hcp Zn.", "Our list of phases has no other structure of this formula, so none was compared."], "structure": {"cell": {"a": 4.637, "c": 16.99}, "sites": [["Ba", "3a", 0, 0, 0], ["Ag", "6c", 0, 0, 0.1965], ["Zn", "3b", 0, 0, 0.5]], "relaxed_in": "r²SCAN", "before_relaxation": {"source": "a calculated one from the Open Quantum Materials Database", "space_group": "R-3m", "cell": {"a": 4.7, "c": 16.915}, "sites": [["Ba", "3a", 0, 0, 0], ["Ag", "6c", 0, 0, 0.199], ["Zn", "3b", 0, 0, 0.5]]}}, "values": {"formation_energy_eV_per_atom": -0.218, "energy_above_hull_meV_per_atom": 45, "cohesive_energy_eV_per_atom": 2.53, "band_gap_eV": 0.0, "states_at_fermi_level_per_eV_per_atom": 0.49, "unenhanced_sommerfeld_coefficient_mJ_per_K2_per_mol_of_atoms": 1.15, "density_g_per_cm3": 6.59, "volume_Å3_per_atom": 26.36, "magnetic_order": "none", "dimensions_of_bonding": 3, "is_polar": false, "nearest_neighbours_Å": {"Ag–Zn": 2.72, "Ba–Ag": 3.34}, "neighbours": {"Ba": "8 Ag (2 at 3.34 and 6 at 3.55 Å) and 6 Zn at 3.90 Å", "Ag": "3 Zn at 2.72 Å, 3 Ag at 2.86 Å and 4 Ba (1 at 3.34 and 3 at 3.55 Å)", "Zn": "6 Ag at 2.72 Å and 6 Ba at 3.90 Å [icosahedron]"}, "lowest_mixture_of_other_formulas": [{"formula": "BaAg2", "space_group": "P6/mmm", "share_of_atoms": 0.618, "formation_energy_eV_per_atom": -0.291, "structure_is_from": "the Materials Project"}, {"formula": "BaZn13", "space_group": "Fm-3c", "share_of_atoms": 0.206, "formation_energy_eV_per_atom": -0.216, "structure_is_from": "the Materials Project"}, {"formula": "BaAg3Zn2", "space_group": "Cmcm", "share_of_atoms": 0.176, "formation_energy_eV_per_atom": -0.225, "structure_is_from": "OQMD"}], "energy_above_that_mixture_meV_per_atom": 45}, "notes_on_the_results": {"notes": ["The BaAg₂ in the mixture lies 7 meV per atom below a measured form, which is in space group Imma (COD 2009180).", "No lower state came from starting with parallel spins."]}, "run_times": {"relaxation_and_ground_state": ["The learned potential PET-MAD, first guess at the structure, which DFT may not use (4 atoms): 10 s on 4 vCPUs (AMD EPYC).", "r²SCAN single point, 4 runs (4 atoms): from 5 s (320 k-points, light settings) to 10 s (320 k-points, spin-polarised, light settings) on 4 vCPUs, summing to 31 s.", "r²SCAN relaxation (4 atoms, 432 k-points, 4 steps): 13 s on 4 vCPUs (AMD EPYC).", "r²SCAN relaxation (4 atoms, 1,960 k-points, 5 steps): 10 s on 16 vCPUs (AMD EPYC).", "r²SCAN single point with band energies (4 atoms, 500 k-points, bands at 208 k-points): 13 s on 4 vCPUs (AMD EPYC).", "Together these used 7.1 vCPU-minutes."]}}